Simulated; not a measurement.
{"formula": "Ba3AgGa2", "space_group": "Cmmm", "property": "optical response and colour of a metal", "method": {"name": "r²SCAN", "program": "dft", "known_error": "In our tests on 21 metals, its reflectance near 633 nm missed the measured one by 4 percentage points in the median, but by 19 to 28 in copper, TiN and AuAl₂, and in an earlier test by 38 in VN."}, "notes": ["The spectrum is that of independent particles, without local fields or spin–orbit coupling. The free electrons' damping isn't calculated, but taken as 0.1 eV. The transitions between bands are smeared by 0.1 eV, and their lifetimes, which would smooth peaks and dips, are left out.", "A reflectance is a flat surface's at normal incidence, and the colour is that of its mirror reflection in daylight. They and ε are means over polarisations. The film is free-standing and has that mean ε, and the sunlight is AM1.5G. The sphere is far smaller than the wavelength, and a value for a range is a mean over photon energy.", "The lowest plasmon is taken as the first energy at which ε₁ rises through zero with an ε₂ under 2, or under 5 if that zero is sharp. The strongest peak of energy loss can lie far higher. Over 8 eV ε₁ often grazes zero, so the plasmon can be many eV wide, and another zero could have counted. Its energy hasn't been tested against measurement."], "structure": {"cell": {"a": 5.704, "b": 17.29, "c": 4.122}, "sites": [["Ba", "2a", 0, 0, 0], ["Ba", "4i", 0, 0.3369, 0], ["Ag", "2c", 0.5, 0, 0.5], ["Ga", "4j", 0, 0.1774, 0.5]], "relaxed_in": "r²SCAN", "starting_structure": "a guess, made by putting other elements into a known structure and scaling its cell"}, "values": {"unscreened_plasma_energy_of_free_electrons_eV": 3.63, "least_unscreened_plasma_energy_over_polarisations_eV": 2.75, "polarisation_of_plasmon_and_onset": "along c", "lowest_plasmon_eV": 9.01, "interband_onset_eV": null, "reflectance_percent": {"450 nm": 52, "550 nm": 55, "633 nm": 60, "650 nm": 61}, "permittivity_at_633_nm": {"ε1": -7.6, "ε2": 11}, "interband_ε2": {"0.5 eV": 35, "0.75 eV": 43, "1 eV": 42, "1.25 eV": 26, "1.5 eV": 16, "2 eV": 10, "3 eV": 7.1, "5 eV": 4.0}, "plasmonic_quality_−ε1/ε2_at_633_nm": 0.68, "colour_CIELAB": {"L*": 80, "a*": 2, "b*": 3, "C*": 4}, "sunlight_absorbed_by_an_opaque_piece_percent": 38, "daylight_through_a_10_nm_film_percent": 38, "width_of_hyperbolic_range_eV": 0.0, "absorption_of_a_small_sphere_in_water_um2_per_um3": {"400 to 700 nm": 30, "700 to 1350 nm": 6.2}, "mean_interband_ε2_from_800_to_2500_nm": 33}, "ground_state": {"method": "r²SCAN", "program": "dft", "energy_above_hull_meV_per_atom": 94, "magnetic_order": "none"}, "notes_on_the_results": {"notes": ["The free electrons' plasma energy is 3.63 eV (3.7 along a, 2.7 along b and 4.2 along c). The plasmon is given for light polarised along c, where the crystal conducts best. That polarisation's ε₁ first rises through zero at 4.08 eV, but with an ε₂ of 3.8 that is too damped to count as a plasmon. With such a loss a zero counts only if its width is under a fifth of its energy, and this one's width is 2.08 eV. The lowest zero that is sharp, or has little loss, is the plasmon at 9.01 eV.", "Up to 8 eV, the mean ε₂ of the transitions between bands has local peaks of 44 at 0.8 eV and 5.2 at 4.5 eV. For light polarised along c, the ε₂ of the transitions between bands is already over 1 at 0.3 eV, the lowest energy that is looked at, so no onset is given. A clear window, in which it stays under 1 just above the plasmon, is looked for only where the plasmon lies under 5 eV.", "At 633 nm, by axis, ε is −13 + 12i along a, −2.1 + 10i along b and −8.1 + 12i along c. Depending on the polarisation, it reflects 71% along a, 47% along b and 63% along c, a contrast of 24 points.", "Between 0.5 and 5 eV, a small sphere of it in water absorbs with its most prominent peak at 3.59 eV, where its cross-section for each volume is 84 μm² per μm³ and ε is −3.4 + 4.4i for the polarisation that absorbs most. By 5 eV that cross-section has risen further, to 111. The sphere's plasmon needs ε₁ near −3.5 and a small ε₂.", "From 0.37 eV to 0.84 eV, ε₁ is negative for one polarisation and positive for another, and that is the widest of several such stretches. But to count as hyperbolic it has to be larger in size than ε₂ in both, and no such range is 0.05 eV wide. Within that stretch it comes nearest at 0.52 eV, where ε is −27 + 41i along a, 29 + 53i along b and −45 + 41i along c."]}, "run_times": {"this_property": ["r²SCAN single point with independent-particle optics (6 atoms, 288 k-points, 110 bands, k·p interpolation between the k-points): 98 s on 4 vCPUs (AMD EPYC)."]}}